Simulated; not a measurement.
{"formula": "Cr3S4", "space_group": "P6_3/m", "property": "altermagnetism and spin splitting", "method": {"name": "r²SCAN", "program": "dft", "known_error": "Its classing of a given order agreed with a second analysis for all 137 antiferromagnets in our tests, so it is as sure as the calculated order and structure."}, "notes": ["These values belong to the calculated collinear order, which may well not be the real one, and another order would have others.", "The remaining notes are on the crystal's structure and ground state.", "A non-collinear magnetic order, of which none was calculated, may be lower.", "Without a U, r²SCAN can turn an insulating sulfide or selenide with moments into a metal, as r²SCAN did GaV₄S₈ in our tests, though most such metals had no gap in HSE06 either.", "r²SCAN can give a metal moments that are too large, or that the real one lacks, and can choose the wrong order.", "r²SCAN's large moments on Cr made several metals' volumes over 5% too large in our tests."], "caution": "The crystal's structure or ground state is in some doubt; see the notes after the results.", "structure": {"cell": {"a": 9.25, "c": 3.487}, "sites": [["Cr", "6h", 0.4825, 0.1323, 0.25], ["S", "2c", "1/3", "2/3", 0.25], ["S", "6h", 0.3555, 0.3131, 0.25]], "relaxed_in": "r²SCAN", "starting_structure": "a guess, made by putting other elements into another crystal's structure, and relaxing or resizing it with learned potentials"}, "values": {"is_altermagnet": false, "largest_spin_moment_within_a_sphere_μB": 2.8}, "measured": ["Measured on Cr3S4 (monoclinic, C2/m): ordered moment 2.3 μB (for Cr, neutron diffraction)."], "ground_state": {"method": "r²SCAN", "program": "dft", "energy_above_hull_meV_per_atom": 60, "magnetic_order": "antiferromagnetic"}, "notes_on_the_results": {"notes": ["In the calculated order, spins are opposed in 2/3 of the Cr–Cr pairs at 3.09 Å and in all at 3.15 Å. The real crystal's pattern can be another.", "It isn't an altermagnet, since an inversion takes one spin's atoms to the other's, which makes the two spins' bands the same at every k-point. None of the orders that were searched is one.", "The remaining notes are on the crystal's structure and ground state.", "The crystal lies 60 meV per atom above another structure of this formula, one from the Materials Project in space group C2/m.", "In its magnetic order, a distortion strains the crystal by up to 0.6% and shifts atoms by up to 0.03 Å, which is averaged out in the structure that is given."]}}